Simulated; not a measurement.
{"formula": "MgZr4Ag", "space_group": "P4/mmm", "property": "relaxed structure and formation energy", "method": {"name": "r²SCAN", "program": "dft", "known_error": "On alloys and other crystals with few anions or none in our tests, it missed measured formation enthalpies by 0.05 eV per atom and volumes by 1.5% on average. Its competing phases and elements may have used any of our builds. Put on one zero, their energies agreed within 0.13 meV per atom in nine of ten, but about one magnetic run in fifty ended in another state."}, "notes": ["The hull is built from a list of measured and predicted phases of these elements, in the same method. Most of those were relaxed by a learned potential and then loosely by DFT, which in a few left the potential's cell as it was.", "In our tests the cohesive energies of 22 transition metals missed by 0.4 eV per atom on average, and a compound carries its elements' errors in proportion.", "The states at the Fermi level are averaged over about 0.1 eV.", "A label such as Zr1 counts that element's sites, in the structure's order.", "The formation energy is relative to hcp Mg, ω-Zr (lower in r²SCAN than its usual form) and fcc Ag.", "Our list of phases has no other structure of this formula, so none was compared."], "values": {"formation_energy_eV_per_atom": -0.037, "energy_above_hull_meV_per_atom": 33, "cohesive_energy_eV_per_atom": 4.59, "band_gap_eV": 0.0, "states_at_fermi_level_per_eV_per_atom": 0.78, "unenhanced_sommerfeld_coefficient_mJ_per_K2_per_mol_of_atoms": 1.84, "density_g_per_cm3": 6.17, "volume_Å3_per_atom": 22.3, "magnetic_order": "none", "dimensions_of_bonding": 3, "is_polar": false, "nearest_neighbours_Å": {"Zr–Ag": 3.03, "Zr–Zr": 3.13, "Mg–Mg": 3.17}, "neighbours": {"Mg": "4 Mg at 3.17 Å and 8 Zr at 3.32 Å [cuboctahedron]", "Zr1": "4 Ag at 3.03 Å and 8 Zr (4 at 3.13 and 4 at 3.17 Å) [cuboctahedron]", "Zr2": "8 Zr (4 at 3.13 and 4 at 3.17 Å) and 4 Mg at 3.32 Å [cuboctahedron]", "Ag": "8 Zr at 3.03 Å and 4 Ag at 3.17 Å [cuboctahedron]"}, "lowest_mixture_of_other_formulas": [{"formula": "Zr", "share_of_atoms": 0.667}, {"formula": "MgAg", "space_group": "Pm-3m", "share_of_atoms": 0.333, "formation_energy_eV_per_atom": -0.211, "structure_is_from": "the Materials Project"}], "energy_above_that_mixture_meV_per_atom": 33}, "structure": {"cell": {"a": 3.165, "c": 13.353}, "sites": [["Mg", "1a", 0, 0, 0], ["Zr", "2g", 0, 0, 0.3474], ["Zr", "2h", 0.5, 0.5, 0.1836], ["Ag", "1d", 0.5, 0.5, 0.5]], "relaxed_in": "r²SCAN", "before_relaxation": {"source": "a calculated one from the Alexandria database", "space_group": "P4/mmm", "cell": {"a": 3.132, "c": 13.639}, "sites": [["Mg", "1a", 0, 0, 0], ["Zr", "2g", 0, 0, 0.3445], ["Zr", "2h", 0.5, 0.5, 0.1813], ["Ag", "1d", 0.5, 0.5, 0.5]]}}, "notes_on_the_results": {"notes": ["DFT reaches this structure both by itself and after a learned potential has taken the relaxation's first steps. No distortion of lower symmetry was looked for, except any that an order of spins or orbitals brings, so the crystal may be unstable against one.", "No lower state came from starting with parallel or opposed spins."]}, "run_times": {"relaxation_and_ground_state": ["The learned potential PET-MAD, first guess at the structure, which DFT may not use (6 atoms): 16 s on 4 vCPUs (AMD EPYC).", "r²SCAN single point, 12 runs: from 6 s (6 atoms, 256 k-points, light settings) to 24 s (12 atoms, 128 k-points, spin-polarised, light settings) on 4 vCPUs (AMD EPYC), summing to 2.8 min.", "r²SCAN relaxation, 3 runs (6 atoms): from 12 s (676 k-points, 5 steps) to 16 s (256 k-points, spin-polarised, 8 steps) on 16 vCPUs (AMD EPYC), summing to 43 s.", "r²SCAN relaxation, 3 runs (6 atoms): from 10 s (100 k-points, 4 steps) to 19 s (288 k-points, 7 steps) on 4 vCPUs (AMD EPYC), summing to 46 s.", "r²SCAN single point with band energies (6 atoms, 324 k-points, bands at 175 k-points): 12 s on 4 vCPUs (AMD EPYC).", "Together these used 27 vCPU-minutes."]}}